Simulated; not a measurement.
{"formula": "La5RhGe2", "space_group": "Pbam", "property": "plasma frequency and Fermi velocity", "method": {"name": "r²SCAN", "program": "The DFT code and BoltzTraP2 26.3.1", "known_error": "In our tests on 28 metals, its plasma frequencies missed the measured ones by 13% in the median and were mostly too high, most of all in the magnets Fe and FeSn, at 1.7 and 2.6 times the measured."}, "notes": ["BoltzTraP2 interpolated the bands from 572 irreducible k-points. The sums over the Fermi surface are at 300 K, without spin–orbit coupling. The plasma frequency is Drude's, unscreened. All electrons are taken to have one mean free path λ, which isn't calculated. Correlations that make electrons heavier are left out.", "These are the figures of the magnetic order that is given, and can change much with that order."], "caution": "The crystal's structure or ground state is in some doubt; see the notes after the results.", "values": {"plasma_frequency_eV": 1.64, "rms_fermi_velocity_1e5_m_per_s": 2.14, "resistivity_times_mean_free_path_1e-16_ohm_m2": 43.4, "lowest_plasma_frequency_eV": 1.09, "highest_plasma_frequency_eV": 2.32, "resistivity_times_mean_free_path_along_best_axis_1e-16_ohm_m2": 23.6, "resistivity_times_mean_free_path_along_worst_axis_1e-16_ohm_m2": 87.7, "spin_polarisation_of_current_percent": -3}, "structure": {"cell": {"a": 8.101, "b": 12.753, "c": 4.529}, "sites": [["La", "2a", 0, 0, 0], ["La", "4g", 0.1636, 0.2872, 0], ["La", "4h", 0.1822, 0.5692, 0.5], ["Rh", "2c", 0, 0.5, 0], ["Ge", "4h", 0.0586, 0.8293, 0.5]], "relaxed_in": "r²SCAN", "starting_structure": "a calculated one from the Alexandria database"}, "ground_state": {"method": "r²SCAN", "program": "dft", "energy_above_hull_meV_per_atom": 13, "magnetic_order": "ferromagnetic", "kind_of_order_is_decided_in_this_method": false}, "notes_on_the_results": {"notes": ["The plasma frequency is 2.32 eV along c, 1.20 along a and 1.09 along b, with a root mean square of 1.64.", "The resistivity times λ is 23.6 × 10⁻¹⁶ Ω m² along c, 65.3 along a and 87.7 along b, with a harmonic mean of 43.4.", "The mean plasma frequency is 1.14 eV for the majority spin and 1.17 eV for the minority spin, which add in squares. In these sums the two spins have 0.31 and 0.34 states per eV and atom, with root-mean-square velocities of 2.16 and 2.12 × 10⁵ m/s. With one relaxation time, the current's spin polarisation is 3%, in favour of the minority spin.", "The remaining notes are on the crystal's structure and ground state.", "The crystal lies 13 meV per atom above another structure of this formula, one built by analogy with a form of Ce₅RhGe₂, in space group Pnma.", "The magnetic order is undecided, since a rougher run with opposed spins, which are slight within the atomic spheres, ended near or below parallel spins and wasn't followed up. DFT often gives a metal weak moments that the real one lacks, so this one's may not be real."]}, "run_times": {"this_property": ["r²SCAN single point with band energies, 7 runs (16 atoms, 192 k-points, spin-polarised): from 65 s (bands at 40 k-points) to 3.0 min (bands at 572 k-points) on 16 vCPUs (AMD EPYC), summing to 15 min.", "BoltzTraP2, band interpolation and Boltzmann transport, 4 runs (16 atoms): from 4 s (19 bands, 40 irreducible k-points) to 7 s (21 bands, 572 irreducible k-points) on 4 vCPUs (AMD EPYC), summing to 19 s.", "Together these used 4.0 vCPU-hours."]}}